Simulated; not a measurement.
{"guest": "O", "face": "δ-Ni₂Si(100)", "about": "O on the face and between the atoms under it. That bears on whether it gathers at the face of a growing film of Ni2Si, or is buried in it. The face was cut from the crystal with a = 5.02, b = 3.71, c = 7.04 Å, with Ni outermost.", "coverage": "1 O atom in the cell, or 1.9 on each nm²", "method": "Plane-wave PAW DFT in VASP 6.6.1, with its usual datasets at 450 eV. rev-vdW-DF2 made the structures, from the proposals of the learned potential PET-MAD. RPBE, BEEF-vdW and r²SCAN+rVV10 are single points on those, with all lengths scaled to each one's own lattice. The face is an ideal one, in a small cell with no other defect, and energies are electronic unless they say otherwise. The slab is Ni40Si20, 11.9 Å thick with its lowest 24 atoms held, in a cell of 0.52 nm² by 25.6 Å. Its k-mesh is 3×3 for structures and 4×5 shifted for energies, which are extrapolated from a Gaussian smearing of 0.2 eV, and have a dipole correction. The slab's runs have no spin, and each state was tested for a magnet from one start in rev-vdW-DF2. As the clean slab relaxed, an atom moved by 0.44 Å from the ideal cut. Against rev-vdW-DF2's, lengths are +1.2% in RPBE, +0.7% in BEEF-vdW, -0.9% in r²SCAN+rVV10. A depth is measured from the surface that a ball of radius 4 Å traces as it rolls over the film's nuclei. An atom is on the face where that is negative, shallow down to 2.15 Å, and deep from there to 4.3 Å.", "search": "PET-MAD relaxed 224 starts of the atom, on the face and under it, and found 28 minima that leave the other atoms on their sites. DFT relaxed the lowest few of each zone, and also started in up to three shallow holes where PET-MAD has no minimum. A zone's state is the lowest that ended there. Any structure in which whole planes of the film had slid was set aside, even if lower, since these values are for the unfaulted film. PET-MAD then tried 96 bands between near minima, and 48 pushes of the atom. A top is the highest saddle that DFT converged on the lowest route that was found between two states, and was followed down on both sides. A route may begin at any site on the face whose depth is less than −0.8 Å, since moves along the face are taken to be easier. A lower state or route may exist, and a hop this near the face needn't have the bulk's barrier. Last, as a test, each buried state with a film atom over 0.6 Å off its clean site was shaken at random, by about 0.08 Å an atom, and relaxed again. One such shake can miss an unstable state.", "known_errors": ["Our check against measurements, mostly quoted ones, had only lone atoms in pure metals, with no halogen and only two on a lattice site. It added the interstitials' zero-point energies. For the deepest H's energy against the enthalpy of solution in the bulk, in 14 cases (H), rev-vdW-DF2 was off by a mean 0.11 eV (24% of their mean size), and by 21% in the changes between them, which met our mark. The first figure is 42% in RPBE, 52% in BEEF-vdW and 23% in r²SCAN+rVV10. For the face's state against the deepest, beside the enthalpy of segregation, in 15 cases (C, S, Si and H), rev-vdW-DF2 was off by a mean 0.29 eV (23% of their mean size), and by 56% in the changes between them, which missed our mark. The first figure is 25% in RPBE, 25% in BEEF-vdW and 30% in r²SCAN+rVV10. Those on a lattice site were off by 0.70 eV (50%) and 0.75 eV (79%), against measurements that we had marked beforehand as weak.", "For the barriers against measured ones, most of which are of diffusion in the bulk and were set beside the inner hop's, in 15 cases (C, H, N and O), rev-vdW-DF2 was off by a mean 0.24 eV (18% of their mean size), and by 34% in the changes between them, which missed our mark. The first figure is 17% in RPBE, 19% in BEEF-vdW and 19% in r²SCAN+rVV10.", "In random samples, the differences between a case's states and tops moved by a mean 0.01 eV (1% of their mean size) and at most 0.10 eV, in 174 cases, with two more k-points each way in rev-vdW-DF2. Lone atoms' formation energies then moved by a mean 0.01 eV (1% of their mean size) and at most 0.14 eV, in 171 cases. The Bader charges' grid wasn't tested.", "Our DFT code, a second code with its own datasets, differed on the energies between states and tops by a mean 0.02 eV (1% of their mean size) and at most 0.14 eV, in 122 cases, and in r²SCAN+rVV10 by a mean 0.02 eV (1% of their mean size) and at most 0.15 eV, in 122 cases. It didn't repeat the formation energies.", "On lattice sites, a larger slab moved those differences in rev-vdW-DF2 by a mean 0.11 eV (13% of their mean size) and at most 0.53 eV, in 18 cases, and the formation energies by a mean 0.09 eV (5% of their mean size) and at most 0.59 eV, in 20 cases.", "Between the atoms, a larger slab moved those differences in rev-vdW-DF2 by a mean 0.08 eV (4% of their mean size) and at most 0.37 eV, in 9 cases, and the formation energies by a mean 0.05 eV (4% of their mean size) and at most 0.20 eV, in 9 cases.", "With three times the starts, on the same potential, 1 of 119 states and 1 of 15 tops were new or over 0.05 eV lower."], "states": {"on the face": {"formation_energy_eV": {"from": "H2O less H2, in the gas", "rev-vdW-DF2": -0.28, "RPBE": -0.03, "BEEF-vdW": -0.27, "r²SCAN+rVV10": -0.32, "range": "0.29 eV, 129% of their mean size", "signs": "too near zero to tell"}, "in_rev-vdW-DF2": {"depth_Å": -1.39, "height_over_the_clean_face's_outermost_atoms_Å": 0.88, "nearest_neighbours_Å": {"Si": [1.64], "Ni": [1.86]}, "bader_charge_e": -1.26, "largest_move_of_a_film_atom_Å": 0.16, "strain_energy_of_the_film_without_its_guests_on_the_structures_mesh_eV": 0.26, "wavenumbers_cm-1": "136 438 683", "it_and_its_neighbours_Å": "O 0.00 0.00 0.88; Si -0.66 -0.35 -0.58; Ni 1.49 0.78 0.10"}}, "shallow": {"formation_energy_eV": {"from": "H2O less H2, in the gas", "rev-vdW-DF2": 1.96, "RPBE": 2.48, "BEEF-vdW": 2.17, "r²SCAN+rVV10": 2.15, "range": "0.52 eV, 24% of their mean size", "signs": "agree"}, "energy_over_that_on_the_face_eV": {"rev-vdW-DF2": 2.24, "RPBE": 2.51, "BEEF-vdW": 2.43, "r²SCAN+rVV10": 2.47, "range": "0.27 eV, 11% of their mean size", "signs": "agree"}, "in_rev-vdW-DF2": {"depth_Å": 1.54, "height_over_the_clean_face's_outermost_atoms_Å": -2.16, "nearest_neighbours_Å": {"Si": [1.77, 1.87], "Ni": [2.01, 2.04, 2.09]}, "bader_charge_e": -1.47, "largest_move_of_a_film_atom_Å": 0.84, "strain_energy_of_the_film_without_its_guests_on_the_structures_mesh_eV": 1.45, "wavenumbers_cm-1": "340 386 485", "it_and_its_neighbours_Å": "O 0.00 0.00 -2.16; Si 0.31 1.44 -3.14; Si -0.18 -0.75 -0.46; Ni 0.03 -0.94 -3.93; Ni -1.97 0.47 -2.34; Ni 1.94 0.31 -1.46"}}, "deep": {"formation_energy_eV": {"from": "H2O less H2, in the gas", "rev-vdW-DF2": 2.3, "RPBE": 2.84, "BEEF-vdW": 2.56, "r²SCAN+rVV10": 2.5, "range": "0.54 eV, 21% of their mean size", "signs": "agree"}, "energy_over_that_on_the_face_eV": {"rev-vdW-DF2": 2.58, "RPBE": 2.88, "BEEF-vdW": 2.83, "r²SCAN+rVV10": 2.82, "range": "0.30 eV, 11% of their mean size", "signs": "agree"}, "in_rev-vdW-DF2": {"depth_Å": 3.61, "height_over_the_clean_face's_outermost_atoms_Å": -4.43, "nearest_neighbours_Å": {"Si": [1.77, 1.79], "Ni": [2.03, 2.1, 2.12]}, "bader_charge_e": -1.52, "largest_move_of_a_film_atom_Å": 0.41, "strain_energy_of_the_film_without_its_guests_on_the_structures_mesh_eV": 1.36, "wavenumbers_cm-1": "184 348 525", "it_and_its_neighbours_Å": "O 0.00 0.00 -4.43; Si 0.40 1.29 -3.29; Si -0.25 -1.21 -5.73; Ni -2.01 0.21 -4.29; Ni 2.05 -0.16 -4.82; Ni 0.03 -1.13 -2.63"}}}, "barriers": {"rates": "By transition-state theory for one atom, at kT/h over the highest in free energy of the top and the two states, with no tunnelling or count of equivalent paths. Only that atom vibrates, harmonically and as in rev-vdW-DF2, with modes under 50 cm⁻¹ raised to that. At a top it has the two modes across its own motion.", "°C": [200, 300, 400], "from the face to the shallow state": {"route": "PET-MAD's route has 1 saddle.", "inward": {"barrier_eV": {"rev-vdW-DF2": 2.47, "RPBE": 2.76, "BEEF-vdW": 2.67, "r²SCAN+rVV10": 2.73, "range": "0.29 eV, 11% of their mean size"}, "rev-vdW-DF2_zero_point_change_to_the_top_eV": -0.04, "rev-vdW-DF2_prefactor_at_300_°C_per_s": "5.7e+12", "log10_rate_constant_per_s": {"rev-vdW-DF2": [-13.2, -8.6, -5.4], "RPBE": [-16.3, -11.2, -7.6], "BEEF-vdW": [-15.4, -10.4, -7.0], "r²SCAN+rVV10": [-16.0, -10.9, -7.4], "range": [3.1, 2.6, 2.2]}}, "outward": {"barrier_eV": {"rev-vdW-DF2": 0.23, "RPBE": 0.24, "BEEF-vdW": 0.24, "r²SCAN+rVV10": 0.26, "range": "0.03 eV, 12% of their mean size"}, "rev-vdW-DF2_zero_point_change_to_the_top_eV": -0.03, "rev-vdW-DF2_prefactor_at_300_°C_per_s": "9.1e+12", "log10_rate_constant_per_s": {"rev-vdW-DF2": [10.8, 11.2, 11.5], "RPBE": [10.7, 11.1, 11.4], "BEEF-vdW": [10.7, 11.1, 11.4], "r²SCAN+rVV10": [10.5, 10.9, 11.3], "range": [0.3, 0.3, 0.2]}}, "top_in_rev-vdW-DF2": {"depth_Å": 1.19, "height_over_the_clean_face's_outermost_atoms_Å": -1.89, "nearest_neighbours_Å": {"Si": [1.79, 2.21], "Ni": [1.96, 2.04, 2.05]}, "bader_charge_e": -1.3, "largest_move_of_a_film_atom_Å": 0.42, "strain_energy_of_the_film_without_its_guests_on_the_structures_mesh_eV": 0.78, "wavenumbers_cm-1": "289 402", "it_and_its_neighbours_Å": "O 0.00 0.00 -1.89; Si -0.36 -0.76 -0.31; Ni 1.91 0.42 -1.69; Ni -1.80 0.87 -2.31; Ni 0.08 -0.59 -3.85; Si 0.32 1.73 -3.23"}, "minima_on_its_two_sides_in_rev-vdW-DF2": {"outer": {"is": "on the face", "depth_Å": -1.22, "eV_against_the_top_on_the_structures_mesh": -1.94}, "inner": {"is": "shallow", "depth_Å": 1.54, "eV_against_the_top_on_the_structures_mesh": -0.23}}}, "from the shallow state to the deep state": {"route": "PET-MAD's route has 4 saddles, of which DFT tried the highest 2. DFT tried the tops of 3 routes.", "inward": {"no_single_barrier_or_rate": "On PET-MAD the route passes a minimum 1.8 eV under this state, at a depth of -0.9 Å, from which it has to climb 3.1 eV. If it is that deep, it would hold the atom, and the top's height wouldn't give the time that this way takes.", "top_over_this_state_eV": {"rev-vdW-DF2": 1.46, "RPBE": 1.39, "BEEF-vdW": 1.46, "r²SCAN+rVV10": 1.62, "range": "0.23 eV, 16% of their mean size"}}, "outward": {"no_single_barrier_or_rate": "On PET-MAD the route passes a minimum 1.8 eV under this state, at a depth of -0.9 Å, from which it has to climb 2.1 eV. If it is that deep, it would hold the atom, and the top's height wouldn't give the time that this way takes.", "top_over_this_state_eV": {"rev-vdW-DF2": 1.12, "RPBE": 1.03, "BEEF-vdW": 1.06, "r²SCAN+rVV10": 1.27, "range": "0.24 eV, 21% of their mean size"}}, "top_in_rev-vdW-DF2": {"depth_Å": 2.97, "height_over_the_clean_face's_outermost_atoms_Å": -3.53, "nearest_neighbours_Å": {"Si": [1.65], "Ni": [1.89, 1.91]}, "bader_charge_e": -1.33, "largest_move_of_a_film_atom_Å": 0.69, "strain_energy_of_the_film_without_its_guests_on_the_structures_mesh_eV": 2.06, "wavenumbers_cm-1": "480 715", "it_and_its_neighbours_Å": "O 0.00 0.00 -3.53; Si -0.46 1.49 -2.99; Ni -0.84 -1.36 -2.52; Ni 1.13 -0.45 -5.00"}, "minima_on_its_two_sides_in_rev-vdW-DF2": {"outer": {"is": "deep", "depth_Å": 3.01, "eV_against_the_top_on_the_structures_mesh": -0.72}, "inner": {"is": "deep", "depth_Å": 3.58, "eV_against_the_top_on_the_structures_mesh": -1.11}}}}, "doubts": ["Some of these results are doubtful; see the notes after them."], "notes_on_the_results": {"doubts": ["The clean slab may be a magnet, as its test with spin gave no usable energy.", "The shallow state has a whole plane of the film shifted sideways by 0.3 Å, so its energy may depend on the slab's size.", "The top before the deep state may be too high, as another route couldn't be settled in DFT. Its proposed saddle didn't converge."]}, "run_times": ["rev-vdW-DF2 single points on a crystal at several volumes in VASP (12 atoms): 1,033 s on 16 vCPUs (AMD EPYC).", "RPBE single points on a crystal at several volumes in VASP (12 atoms): 621 s on 16 vCPUs (AMD EPYC).", "BEEF-vdW single points on a crystal at several volumes in VASP (12 atoms): 1,097 s on 16 vCPUs (AMD EPYC).", "r²SCAN+rVV10 single points on a crystal at several volumes in VASP (12 atoms): 1,146 s on 16 vCPUs (AMD EPYC).", "a search with the learned potential PET-MAD, 6 runs (60 to 61 atoms): 19 to 5,308 s each on 16 vCPUs (AMD EPYC, Intel Xeon).", "rev-vdW-DF2 relaxation of a slab in VASP, with the learned potential PET-MAD choosing the steps, 17 runs (60 to 61 atoms): 382 to 3,215 s each on 16 vCPUs (AMD EPYC).", "rev-vdW-DF2 single point on a slab in VASP, with Bader's charges by critic2, 8 runs (60 to 61 atoms): 460 to 1,093 s each on 16 vCPUs (AMD EPYC, Intel Xeon).", "RPBE, BEEF-vdW and r²SCAN+rVV10 single points on a slab in VASP, 6 runs (60 to 61 atoms): 2,372 to 4,093 s each on 16 vCPUs (AMD EPYC, Intel Xeon).", "rev-vdW-DF2 test for spin in VASP (60 atoms): 5,848 s on 16 vCPUs (AMD EPYC).", "rev-vdW-DF2 test for spin, force constants of a guest, and single point without it in VASP, 5 runs (61 atoms): 3,887 to 10,968 s each on 16 vCPUs (AMD EPYC, Intel Xeon).", "rev-vdW-DF2 search for a saddle in VASP, with the learned potential PET-MAD choosing the steps, 8 runs (61 atoms): 1,185 to 2,576 s each on 16 vCPUs (AMD EPYC, Intel Xeon).", "rev-vdW-DF2 relaxations from a saddle's two sides in VASP, with the learned potential PET-MAD choosing the steps, 3 runs (61 atoms): 3,869 to 4,170 s each on 16 vCPUs (AMD EPYC, Intel Xeon).", "rev-vdW-DF2 relaxation of a molecule, and its single points in four functionals, in VASP, 2 runs (2 to 3 atoms): 132 to 209 s each on 16 vCPUs (AMD EPYC)."]}